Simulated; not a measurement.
{"formula": "Rh4In3Sn", "space_group": "I4/mmm", "property": "orbital make-up of the electronic states", "method": {"name": "r²SCAN, with Löwdin's projections of the states", "program": "our DFT code", "known_error": "In our tests on 61 crystals, our DFT code and VASP agreed within 0.05 eV on a centre and 1 point on a share nine times in ten, but another choice of orbitals often changes a share by 10 to 60% of itself, and typically moves a centre by 0.1 eV, or by 0.3 for an early metal's d and 0.7 for a metal's p."}, "notes": ["Our DFT code projects the states on free atoms' orbitals, made orthogonal by Löwdin's method, and our own script averages over energy, so counts and shares are approximate.", "A shell's centre is the mean energy of the middle 80% of its filled states, over all its element's atoms, and its marks are the means around their 10% and 90% points. Its count includes its share of the bonds, so a formally empty shell has one too.", "Energies are from the Fermi level, and states are counted down to −12 eV, or −17 for In 5s, In 5p, Sn 5s and Sn 5p. A shell may have gaps between its marks, so its centre is a mean and needn't be a level. Weight in a distant band can pull a mark far out, and the centre too.", "Densities of states are of both spins, and are converged to about 5%, except beside narrow peaks and in dips. Those at the Fermi level are averaged over about 0.1 eV, so beside a steep edge they take in its tail.", "The rest of the states lies in shells that aren't named, such as most elements' outer s, or in no orbital, as between the atoms. Most metals' empty p shells aren't projected on, so their neighbours' counts and shares take in part of that weight.", "These states are calculated without spin–orbit coupling, which would split In 5p and Sn 5p."], "structure": {"cell": {"a": 4.384, "c": 13.756}, "sites": [["Rh", "8g", 0, 0.5, 0.122], ["In", "2a", 0, 0, 0], ["In", "4e", 0, 0, 0.2487], ["Sn", "2b", 0, 0, 0.5]], "relaxed_in": "r²SCAN", "starting_structure": "a calculated one from the Alexandria database"}, "values": {"filled_shells": {"Rh 4d": {"electrons_per_atom": 8.5, "centre_eV": -2.64, "lower_mark_eV": -4.7, "upper_mark_eV": -1.3}, "In 5s": {"electrons_per_atom": 1.0, "centre_eV": -7.13, "lower_mark_eV": -9.4, "upper_mark_eV": -4.4}, "In 5p": {"electrons_per_atom": 2.0, "centre_eV": -4.36, "lower_mark_eV": -8.4, "upper_mark_eV": -1.4}, "Sn 5s": {"electrons_per_atom": 1.2, "centre_eV": -8.94, "lower_mark_eV": -10.7, "upper_mark_eV": -5.2}, "Sn 5p": {"electrons_per_atom": 2.5, "centre_eV": -4.66, "lower_mark_eV": -7.7, "upper_mark_eV": -1.8}}, "states_at_the_fermi_level_per_eV_per_atom": 0.32, "mean_states_per_eV_per_atom_in_ranges_from_the_fermi_level": {"−1.5 to 0 eV": 0.46, "−0.3 to 0 eV": 0.31, "0 to 0.3 eV": 0.41, "0 to 1.5 eV": 0.43}, "shares_at_the_fermi_level_percent": {"Rh 4d": 62, "In 5p": 18, "Sn 5p": 8, "In 5s": 4, "Sn 5s": 2, "the rest": 6}, "states_at_the_fermi_level_per_eV_per_atom_of_its_element": {"Rh 4d": 0.4, "In 5s": 0.033, "In 5p": 0.16, "Sn 5s": 0.053, "Sn 5p": 0.2}}, "ground_state": {"method": "r²SCAN", "program": "our DFT code", "energy_above_hull_meV_per_atom": 30, "magnetic_order": "none"}, "notes_on_the_results": {"notes": ["Within 1.5 eV of the Fermi level the density of states, per eV and atom and averaged over about 0.1 eV, is highest (1.34) at the lower end of that range. Within 1.5 eV of the Fermi level it is lowest (0.28) at the upper end of that range."]}, "run_times": {"this_property": ["Our DFT code, r²SCAN single point with density of states (8 atoms, 9×9×9 k-mesh, 16×16×16 k-mesh for the density of states): 20 s on 16 vCPUs (AMD EPYC)."]}}